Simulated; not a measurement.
{"formula": "SrCuInS3", "space_group": "Cmcm", "property": "spin–orbit splittings at the band edges", "method": {"name": "r²SCAN with spin–orbit coupling", "program": "dft", "known_error": "In our tests on 11 semiconductors with no atom heavier than tellurium, r²SCAN's split-off energies were typically 5% under the measured ones (in Carrier and Wei, arXiv:cond-mat/0403409), while its gaps are usually too narrow, and its spin splittings have had only one test against measurement (Sakano et al., arXiv:1205.3005)."}, "notes": ["The bands, and so the gap, were made self-consistent with spin–orbit coupling, with no atom moved.", "The crystal has an inversion, which with time reversal keeps every level twofold, so no band's spins are split.", "Coordinates of k are in the reciprocal axes of the conventional cell.", "The remaining notes are on the crystal's structure and ground state.", "r²SCAN puts Cu's and Ag's filled d levels too high, so such a compound's gap is typically 0.6 to 1.1 eV too narrow, and can close."], "values": {"r²SCAN_gap_without_the_coupling_eV": 0.84, "r²SCAN_gap_with_the_coupling_eV": 0.84, "valence_top_at": "near k = (0, 0.33, 0)", "conduction_bottom_at": "Γ", "valence_spin_splitting_meV": 0, "valence_spin_splitting_coefficient_α_eV_Å": 0, "conduction_spin_splitting_meV": 0, "conduction_spin_splitting_coefficient_α_eV_Å": 0}, "structure": {"cell": {"a": 3.885, "b": 12.724, "c": 10.121}, "sites": [["Sr", "4c", 0, 0.2516, 0.25], ["Cu", "4c", 0, 0.534, 0.25], ["In", "4a", 0, 0, 0], ["S", "4c", 0, 0.9277, 0.25], ["S", "8f", 0, 0.3659, 0.5573]], "relaxed_in": "r²SCAN", "starting_structure": "a calculated one from the Alexandria database"}, "ground_state": {"method": "r²SCAN", "program": "dft", "energy_above_hull_meV_per_atom": 79, "magnetic_order": "none"}, "notes_on_the_results": {"notes": ["Without the coupling, neither edge is a threefold level that lies clear of the other bands, so no split-off energy is given."]}, "run_times": {"this_property": ["r²SCAN+SOC single point with band energies (12 atoms, 80 k-points, with a search for the band edges over many further k-points): 24 s on 16 vCPUs (Intel Xeon)."]}}